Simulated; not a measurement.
{"series": "Au adatoms on Rh(111), under strain", "what_changes": "the biaxial strain", "about": "These values are gathered from the members' own records, and the series may have further members that aren't given here. A pair of members is compared in the methods that have both. The methods disagree on it if two put it in opposite orders, each by more than any stated margin, and it's otherwise too close to tell if one is within that margin. Signs are counted likewise. A percentage is null where the mean size is within the margin. Agreement between methods doesn't show that they're right.", "quantities": [{"quantity": "barrier for hopping, in the easiest direction, in eV", "methods_and_checks": [{"for": ["3% of biaxial compression", "1.5% of biaxial compression", "1.5% of biaxial tension", "3% of biaxial tension"], "about": "Plane-wave PAW in the DFT code. Sites and paths were searched on a learned potential that was corrected to each member's first method, and were converged in every semilocal one, while any hybrid's values are single points. A barrier for hopping is the highest saddle on the lowest route that was found from the adatom's lowest site to a copy of it, less that site's energy. On flat faces, mostly of metals, r²SCAN+rVV10's barriers have a median error of 26% against 87 measurements, which misses our mark of 20%. No strained, capped, alloyed or partly covered metal was among them."}, {"for": ["no strain"], "about": "Plane-wave PAW in the DFT code. Sites and paths were searched on a learned potential that was corrected to each member's first method, and were converged in every semilocal one, while any hybrid's values are single points. A barrier for hopping is the highest saddle on the lowest route that was found from the adatom's lowest site to a copy of it, less that site's energy. On flat faces, mostly of metals, r²SCAN+rVV10's barriers have a median error of 26% against 87 measurements, which misses our mark of 20%."}], "members": [{"member": "3% of biaxial compression", "note": "Its own record lists a doubt.", "PBEsol": 0.122, "r²SCAN+rVV10": 0.118, "RPBE": 0.097}, {"member": "1.5% of biaxial compression", "note": "Its own record lists a doubt.", "PBEsol": 0.131, "r²SCAN+rVV10": 0.125, "RPBE": 0.103}, {"member": "no strain", "note": "Its own record lists a doubt.", "PBEsol": 0.139, "r²SCAN+rVV10": 0.131, "RPBE": 0.109}, {"member": "1.5% of biaxial tension", "note": "Its own record lists a doubt.", "PBEsol": 0.144, "r²SCAN+rVV10": 0.135, "RPBE": 0.112}, {"member": "3% of biaxial tension", "note": "Its own record lists a doubt.", "PBEsol": 0.147, "r²SCAN+rVV10": 0.139, "RPBE": 0.115}], "agreement": {"margin": 0.02, "all methods": {"on_each_member's_sign": {"agree": 5, "disagree": 0}, "on_each_pair's_order": {"agree": 0, "disagree": 0, "too_close_to_tell": 10}}, "r²SCAN+rVV10 against PBEsol": {"on_each_member's_sign": {"agree": 5, "disagree": 0}, "on_each_pair's_order": {"agree": 1, "disagree": 0, "too_close_to_tell": 9}, "mean_difference": -0.007, "mean_absolute_difference_as_percent_of_the_mean_size": 5.1, "mean_absolute_difference_in_changes_between_members_as_percent_of_their_mean_size": null}, "RPBE against PBEsol": {"on_each_member's_sign": {"agree": 5, "disagree": 0}, "on_each_pair's_order": {"agree": 0, "disagree": 0, "too_close_to_tell": 10}, "mean_difference": -0.0294, "mean_absolute_difference_as_percent_of_the_mean_size": 21.5, "mean_absolute_difference_in_changes_between_members_as_percent_of_their_mean_size": null}}}, {"quantity": "adsorption energy, in eV", "methods_and_checks": ["Plane-wave PAW in the DFT code. Sites and paths were searched on a learned potential that was corrected to each member's first method, and were converged in every semilocal one, while any hybrid's values are single points. An adsorption energy is from the clean slab and the free atom, and is negative where the atom binds. Against 26 measured adsorption energies of metal atoms, nearly all on metals, r²SCAN+rVV10's median error is 26% (0.53 eV; always guessing the measured median gives 15%), and it binds too strongly in 21. That misses our mark of 10%."], "members": [{"member": "3% of biaxial compression", "note": "Its own record lists a doubt.", "PBEsol": -3.259, "r²SCAN+rVV10": -3.385, "RPBE": -2.377}, {"member": "1.5% of biaxial compression", "note": "Its own record lists a doubt.", "PBEsol": -3.321, "r²SCAN+rVV10": -3.431, "RPBE": -2.415}, {"member": "no strain", "note": "Its own record lists a doubt.", "PBEsol": -3.373, "r²SCAN+rVV10": -3.466, "RPBE": -2.445}, {"member": "1.5% of biaxial tension", "note": "Its own record lists a doubt.", "PBEsol": -3.412, "r²SCAN+rVV10": -3.495, "RPBE": -2.476}, {"member": "3% of biaxial tension", "note": "Its own record lists a doubt.", "PBEsol": -3.448, "r²SCAN+rVV10": -3.505, "RPBE": -2.503}], "agreement": {"margin": 0.02, "all methods": {"on_each_member's_sign": {"agree": 5, "disagree": 0}, "on_each_pair's_order": {"agree": 9, "disagree": 0, "too_close_to_tell": 1}}, "r²SCAN+rVV10 against PBEsol": {"on_each_member's_sign": {"agree": 5, "disagree": 0}, "on_each_pair's_order": {"agree": 9, "disagree": 0, "too_close_to_tell": 1}, "mean_difference": -0.0938, "mean_absolute_difference_as_percent_of_the_mean_size": 2.8, "mean_absolute_difference_in_changes_between_members_as_percent_of_their_mean_size": 35.2}, "RPBE against PBEsol": {"on_each_member's_sign": {"agree": 5, "disagree": 0}, "on_each_pair's_order": {"agree": 10, "disagree": 0}, "mean_difference": 0.919, "mean_absolute_difference_as_percent_of_the_mean_size": 27.3, "mean_absolute_difference_in_changes_between_members_as_percent_of_their_mean_size": 33.3}}}]}